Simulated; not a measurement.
{"formula": "Sc3Zr3FeSb2", "space_group": "P-62m", "property": "relaxed structure and formation energy", "method": {"name": "r²SCAN", "program": "dft", "known_error": "On magnetic metals in our tests, it missed measured formation enthalpies by 0.08 eV per atom and volumes by 2% on average. Its competing phases and elements may have used any of our builds. Put on one zero, their energies agreed within 0.13 meV per atom in nine of ten, but about one magnetic run in fifty ended in another state."}, "notes": ["A learned potential took the relaxation's first steps, and DFT finished it. No distortion of lower symmetry was looked for, except any that an order of spins or orbitals brings, so the crystal may be unstable against one.", "The values with spin–orbit coupling rest on a further run, with no atom moved and the spins started along c. All the others leave it out.", "The hull is built from a list of measured and predicted phases of these elements, in the same method. Most of those were relaxed by a learned potential and then loosely by DFT, which in a few left the potential's cell as it was.", "In our tests the cohesive energies of 22 transition metals missed by 0.4 eV per atom on average, and a compound carries its elements' errors in proportion.", "The states at the Fermi level are averaged over about 0.1 eV.", "Our list of phases has no other structure of this formula, so none was compared.", "r²SCAN puts the magnetic metals Cr, Fe and Co too low in energy beside many of their compounds, so one that has been made can seem unstable, most of all where that element is among its competing phases. In our tests, the formation energies of CoSb, Co₂P, Zr₂Co, HfCo₂, FeGe, FeSi and Cr₃Si lay about 0.1 to 0.2 eV per atom above measured ones, but those of Pt's alloys with Cr or Fe (CrPt₃, FePt, FePt₃ and Fe₃Pt) lay about as far below.", "r²SCAN can give a metal moments that are too large, or that the real one lacks, and can choose the wrong order."], "structure": {"cell": {"a": 7.676, "c": 3.788}, "sites": [["Sc", "3f", 0.2422, 0, 0], ["Zr", "3g", 0.6054, 0, 0.5], ["Fe", "1b", 0, 0, 0.5], ["Sb", "2c", "1/3", "2/3", 0]], "relaxed_in": "r²SCAN", "before_relaxation": {"source": "a calculated one from the Open Quantum Materials Database", "space_group": "P-62m", "cell": {"a": 7.689, "c": 3.729}, "sites": [["Sc", "3f", 0.2373, 0, 0], ["Zr", "3g", 0.6084, 0, 0.5], ["Fe", "1b", 0, 0, 0.5], ["Sb", "2c", "1/3", "2/3", 0]]}}, "values": {"formation_energy_eV_per_atom": -0.541, "energy_above_hull_meV_per_atom": 73, "cohesive_energy_eV_per_atom": 4.86, "band_gap_eV": 0.0, "states_at_fermi_level_per_eV_per_atom": 0.51, "unenhanced_sommerfeld_coefficient_mJ_per_K2_per_mol_of_atoms": 1.2, "density_g_per_cm3": 6.08, "volume_Å3_per_atom": 21.48, "magnetic_order": "ferromagnetic", "kind_of_order_is_decided_in_this_method": true, "net_moment_μB_per_formula_unit": 1.29, "formation_energy_with_spin_orbit_eV_per_atom": -0.541, "band_gap_with_spin_orbit_eV": 0.0, "states_at_fermi_level_with_spin_orbit_per_eV_per_atom": 0.51, "dimensions_of_bonding": 3, "is_polar": false, "nearest_neighbours_Å": {"Sc–Fe": 2.65, "Sc–Sb": 2.97, "Zr–Sb": 3.03}, "neighbours": {"Sc": "2 Fe at 2.65 Å (91° apart), 2 Sb at 2.97 Å, 2 Sc at 3.22 Å and 6 Zr (4 at 3.25 and 2 at 3.37 Å)", "Zr": "4 Sb at 3.03 Å, 1 Fe at 3.03 Å, 6 Sc (4 at 3.25 and 2 at 3.37 Å) and 2 Zr at 3.79 Å", "Fe": "6 Sc at 2.65 Å and 3 Zr at 3.03 Å", "Sb": "3 Sc at 2.97 Å and 6 Zr at 3.03 Å"}, "shortest_distances_of_other_pairs_Å": {"Fe–Fe": 3.79, "Sb–Sb": 3.79}, "lowest_mixture_of_other_formulas": [{"formula": "ScZrSb", "space_group": "P4/nmm", "share_of_atoms": 0.389, "formation_energy_eV_per_atom": -0.843, "structure_is_from": "our own calculations"}, {"formula": "Sc2Sb", "space_group": "P4/nmm", "share_of_atoms": 0.278, "formation_energy_eV_per_atom": -0.899, "structure_is_from": "the Materials Project"}, {"formula": "ZrFe2", "space_group": "Fd-3m", "share_of_atoms": 0.167, "formation_energy_eV_per_atom": -0.199, "structure_is_from": "the Materials Project"}, {"formula": "ScZr8", "space_group": "P6/mmm", "share_of_atoms": 0.167, "formation_energy_eV_per_atom": -0.02, "structure_is_by_analogy": true}], "energy_above_that_mixture_meV_per_atom": 73}, "notes_on_the_results": {"notes": ["The formation energy is relative to hcp Sc (ferromagnetic in r²SCAN, unlike the real metal; the moments lower that metal by about 40 meV per Sc atom), ω-Zr (lower in r²SCAN than its usual form), ferromagnetic bcc Fe and rhombohedral Sb."]}, "run_times": {"relaxation_and_ground_state": ["The learned potential PET-OMat, first guess at the structure, which DFT may not use (9 atoms): 8 s on 4 vCPUs (Intel Xeon).", "r²SCAN single point, 8 runs (9 atoms): from 12 s (225 k-points, light settings) to 71 s (637 k-points, spin-polarised) on 4 vCPUs (Intel Xeon), summing to 4.5 min.", "r²SCAN single point, 5 runs (spin-polarised): from 22 s (18 atoms, 162 k-points, light settings) to 66 s (18 atoms, 180 k-points, light settings) on 16 vCPUs, summing to 3.8 min.", "r²SCAN relaxation, 2 runs (spin-polarised): 24 s (9 atoms, 250 k-points, 5 steps) and 36 s (18 atoms, 240 k-points, 4 steps) on 16 vCPUs.", "r²SCAN single point with band energies (9 atoms, 637 k-points, bands at 128 k-points, spin-polarised): 34 s on 16 vCPUs (AMD EPYC).", "r²SCAN single point with density of states (9 atoms, 128 k-points, 1,024-point k-mesh for the density of states, spin-polarised): 14 s on 16 vCPUs (AMD EPYC).", "r²SCAN+SOC single point with density of states (9 atoms, 128 k-points, 1,024-point k-mesh for the density of states): 32 s on 16 vCPUs (AMD EPYC).", "Together these used 2.0 vCPU-hours."]}}